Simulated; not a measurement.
{"formula": "CsNa2Be6(BO3)5", "space_group": "C2", "property": "dielectric response", "method": {"name": "r²SCAN perturbation theory, at 0 K", "program": "dft", "known_error": "In our tests against measurements, in r²SCAN, electronic permittivities of main-group and closed-shell compounds were typically 4% too high (65 crystals), and static ones under 20 were 4% off (85, mostly measured at room temperature)."}, "notes": ["The indices and the reflectance, at normal incidence, hold well below the gap and above the vibrations, and the polarisability is by Clausius and Mossotti's relation. A single permittivity is a mean over directions, and the single index and the reflectance follow from the mean electronic permittivity. The principal indices are listed lowest first, and the birefringence is their spread.", "Tensors have x along a and y in the plane of a and b, and a Born tensor is that of the atom at its site's listed position, with a row for each direction of the field. An element's sites are numbered in the structure's order.", "The listed frequencies are harmonic, at Γ and transverse, with each degenerate set given once. Stability away from Γ wasn't calculated.", "The static permittivity is for a cell that keeps its shape, so it leaves out any part from a piezoelectric strain.", "The remaining notes are on the crystal's structure and ground state.", "The gap in r²SCAN is typically 20 to 30% too narrow, by our tests."], "values": {"static_permittivity": 5.96, "electronic_permittivity": 2.41, "ionic_permittivity": 3.54, "refractive_index": 1.55, "principal_refractive_indices": [1.536, 1.543, 1.582], "birefringence": 0.045, "reflectance_below_the_gap": 0.047, "electronic_polarisability_Å3_per_formula_unit": 24.8, "static_permittivity_tensor": [[5.53, 0, 0.27], [0, 6.21, 0], [0.27, 0, 6.13]], "electronic_permittivity_tensor": [[2.39, 0, 0.05], [0, 2.38, 0], [0.05, 0, 2.48]], "born_charges_e": [{"site": "Cs", "mean": 1.31, "tensor": [[1.45, 0, 0.06], [0, 1.27, 0], [0.08, 0, 1.21]]}, {"site": "Na", "mean": 1.07, "tensor": [[1.05, -0.01, -0.04], [0, 1.03, 0.01], [-0.04, -0.02, 1.13]]}, {"site": "Be1", "mean": 1.95, "tensor": [[2.17, -0.09, 0.03], [0.03, 1.83, 0.13], [-0.05, -0.11, 1.85]]}, {"site": "Be2", "mean": 1.82, "tensor": [[1.83, 0.04, 0.1], [-0.06, 1.85, -0.12], [0.19, 0.15, 1.78]]}, {"site": "Be3", "mean": 1.84, "tensor": [[1.71, 0.08, -0.03], [-0.03, 1.85, -0.14], [-0.12, 0.13, 1.98]]}, {"site": "B1", "mean": 2.07, "tensor": [[1.05, 0, 0.76], [0, 2.77, 0], [0.81, 0, 2.4]]}, {"site": "B2", "mean": 2.03, "tensor": [[0.92, 0.14, 0.71], [0.05, 2.78, -0.05], [0.7, -0.07, 2.38]]}, {"site": "B3", "mean": 1.98, "tensor": [[2.89, -0.06, -0.25], [-0.05, 0.43, -0.01], [-0.25, -0.02, 2.63]]}, {"site": "O1", "mean": -1.69, "tensor": [[-1.01, 0, 0], [0, -2.34, 0], [-0.06, 0, -1.73]]}, {"site": "O2", "mean": -1.66, "tensor": [[-1.3, -0.09, -0.54], [-0.07, -1.81, 0.33], [-0.55, 0.36, -1.88]]}, {"site": "O3", "mean": -1.68, "tensor": [[-2.72, -0.02, 0.59], [-0.01, -0.88, 0.02], [0.66, -0.01, -1.45]]}, {"site": "O4", "mean": -1.66, "tensor": [[-1.29, 0.1, -0.53], [0.07, -1.8, -0.35], [-0.51, -0.31, -1.9]]}, {"site": "O5", "mean": -1.63, "tensor": [[-1.62, 0, 0.32], [0.03, -0.99, 0.03], [0.29, -0.04, -2.28]]}, {"site": "O6", "mean": -1.64, "tensor": [[-1.09, -0.22, -0.17], [-0.17, -2.34, 0.07], [-0.17, 0.1, -1.48]]}, {"site": "O7", "mean": -1.64, "tensor": [[-1.05, 0.26, -0.29], [0.28, -1.8, 0.21], [-0.3, 0.16, -2.08]]}, {"site": "O8", "mean": -1.62, "tensor": [[-2.25, -0.06, -0.3], [-0.02, -0.99, 0.02], [-0.25, -0.05, -1.62]]}], "infrared_active_frequencies_cm-1": [45, 45, 47, 65, 74, 99, 103, 115, 145, 158, 164, 168, 181, 187, 201, 211, 214, 226, 233, 234, 256, 258, 266, 309, 312, 338, 357, 367, 373, 376, 401, 409, 436, 465, 477, 515, 527, 540, 545, 588, 594, 616, 630, 639, 651, 669, 682, 683, 693, 715, 718, 723, 728, 730, 734, 749, 755, 766, 768, 784, 786, 794, 798, 815, 821, 841, 882, 888, 922, 992, 1043, 1046, 1089, 1089, 1233, 1254, 1297, 1308, 1337, 1340, 1365, 1388, 1424, 1476], "permittivity_that_each_adds": [0.48, 0.31, 0.05, 0.28, 0.02, 0.04, 0.02, 0.12, 0.27, 0.03, 0.0, 0.23, 0.03, 0.02, 0.01, 0.0, 0.01, 0.0, 0.07, 0.0, 0.02, 0.0, 0.08, 0.0, 0.0, 0.01, 0.02, 0.01, 0.0, 0.0, 0.01, 0.0, 0.01, 0.0, 0.0, 0.01, 0.01, 0.0, 0.0, 0.0, 0.01, 0.01, 0.02, 0.01, 0.0, 0.21, 0.02, 0.03, 0.02, 0.02, 0.01, 0.03, 0.02, 0.09, 0.03, 0.0, 0.03, 0.0, 0.01, 0.02, 0.03, 0.05, 0.02, 0.17, 0.01, 0.06, 0.0, 0.0, 0.07, 0.0, 0.0, 0.0, 0.0, 0.0, 0.06, 0.0, 0.07, 0.07, 0.03, 0.02, 0.0, 0.04, 0.02, 0.0], "other_optical_frequencies_cm-1": [], "highest_polar_longitudinal_frequency_cm-1": 1479}, "structure": {"cell": {"a": 13.872, "b": 4.418, "c": 10.848, "beta": 103.19}, "sites": [["Cs", "2a", 0, 0.0036, 0], ["Na", "4c", 0.1859, 0.4817, 0.5412], ["Be", "4c", 0.0125, 0.4754, 0.6346], ["Be", "4c", 0.1423, 0.975, 0.7017], ["Be", "4c", 0.2426, 0.4783, 0.0777], ["B", "2b", 0, 0.9692, 0.5], ["B", "4c", 0.1619, 0.4763, 0.8357], ["B", "4c", 0.1661, 0.4908, 0.2758], ["O", "2b", 0, 0.2784, 0.5], ["O", "4c", 0.0538, 0.8116, 0.6011], ["O", "4c", 0.0886, 0.4959, 0.3325], ["O", "4c", 0.1096, 0.3217, 0.7313], ["O", "4c", 0.1553, 0.4941, 0.1478], ["O", "4c", 0.1636, 0.7857, 0.8346], ["O", "4c", 0.2116, 0.3196, 0.9394], ["O", "4c", 0.2386, 0.9826, 0.6422]], "relaxed_in": "r²SCAN", "starting_structure": "a measured one from the Crystallography Open Database"}, "ground_state": {"method": "r²SCAN", "program": "dft", "energy_above_hull_meV_per_atom": 7, "magnetic_order": "none"}, "notes_on_the_results": {"notes": ["Of the 3.54 that the ions add to the mean permittivity, 0.48 comes from the vibration at 45 cm⁻¹ (kinetic energy 63% Cs and 26% O) and 0.31 from that at 45 cm⁻¹ (73% Cs and 16% O). The polar vibrations' mean frequency, weighted by what each adds and taken over inverse squares, is 82 cm⁻¹.", "The lowest optical vibration's kinetic energy is 63% Cs and 26% O, and the highest one's 67% B and 31% O."]}, "run_times": {"this_property": ["r²SCAN DFPT Γ-point phonons, permittivity and Born charges with their ground state (29 atoms, 30 k-points, further k-points of its own for the field's response): 57 s on 16 vCPUs (AMD EPYC)."]}}